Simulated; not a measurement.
{"formula": "In3S4", "space_group": "Fd-3m", "property": "Raman spectrum", "method": {"name": "harmonic modes at Γ, from force constants by perturbation theory in r²SCAN", "program": "The DFT code, with our own scripts for the modes and their symmetries", "known_error": "In our tests on 8 metals, half of 23 measured Raman lines were met within 2.1%, but three were 13 to 15% off."}, "notes": ["Only a few kinds of bond are examined in naming a mode's motion, so it may also stretch others.", "The lines' areas aren't calculated.", "The k-points can move a metal's low modes far: in our tests a denser mesh raised one by half in one metal, and made a large imaginary one real in another.", "The remaining notes are on the crystal's structure and ground state.", "A real form can lie above another if it is made at high pressure or temperature. DFT can also misrank two forms, as r²SCAN puts rutile above anatase, and hcp Co above bcc."], "caution": "Some of these results are doubtful; see the notes after them.", "structure": {"origin_choice": 2, "cell": {"a": 11.052}, "sites": [["In", "8a", 0.125, 0.125, 0.125], ["In", "16d", 0.5, 0.5, 0.5], ["S", "32e", 0.2585, 0.2585, 0.2585]], "relaxed_in": "r²SCAN", "starting_structure": "a calculated one from the Materials Project"}, "values": {"lines_allowed_by_symmetry": 5, "strongest_line_cm-1": null, "strongest_line_percent_of_area": null, "strongest_line_efficiency_1e-9_per_cm_per_sr": null, "total_efficiency_1e-9_per_cm_per_sr": null, "lines": [{"frequency_cm-1": 88, "symmetry": "T2g", "kinetic_energy_and_motion": "In 89%"}, {"frequency_cm-1": 162, "symmetry": "Eg", "kinetic_energy_and_motion": "S 100%"}, {"frequency_cm-1": 218, "symmetry": "T2g", "kinetic_energy_and_motion": "S 97%"}, {"frequency_cm-1": 255, "symmetry": "A1g", "kinetic_energy_and_motion": "S 100%; stretches In–S"}, {"frequency_cm-1": 260, "symmetry": "T2g", "kinetic_energy_and_motion": "S 92%; stretches In–S"}], "optical_modes_by_where_symmetry_allows_them": {"Raman": "A1g + Eg + 3T2g", "infrared": "4T1u", "neither Raman nor infrared": "2A2u + 2Eu + T1g + 2T2u"}}, "ground_state": {"method": "r²SCAN", "program": "dft", "energy_above_hull_meV_per_atom": 74, "magnetic_order": "none"}, "notes_on_the_results": {"notes": ["In r²SCAN the crystal has no gap, so any laser would be in resonance.", "A separate calculation of its harmonic spectrum, by frozen waves, found no imaginary mode at its own wavevectors.", "The remaining notes are on the crystal's structure and ground state.", "Another structure of this formula, one from Alexandria in space group R-3m, lies 17 meV per atom below the crystal."]}, "run_times": {"this_property": ["r²SCAN DFPT Γ-point phonons with their ground state (14 atoms, 7×7×7 k-mesh): 8.7 min on 16 vCPUs (AMD EPYC)."]}}